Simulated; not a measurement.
{"fragment": "CHCHCHCC", "formula": "C5H3", "face": "Ru(10-11)", "about": "Part of a network of reactions for the thermal atomic layer deposition of Ru on itself. The slab was cut from the crystal at rev-vdW-DF2's lattice (a = 2.711, c = 4.276 Å), and is 6.5 Å thick, with its lowest 50% of atoms held. In rev-vdW-DF2 its surface energy is 10% above that of the lowest face that was tried, (0001). In rev-vdW-DF2's tests of this slab with Cl, CO and an adatom, a finer k-mesh than the energies' moved an energy of adsorption by up to 0.02 eV (1.0%), a wider cell (where the site was the same) by 0.008 eV (0.4%), and more held layers by 0.09 eV (4.8%), where the percentages are of those energies' mean size.", "method": "Plane-wave PAW DFT. rev-vdW-DF2 made the structures and vibrations, from starts that learned potentials proposed, and r²SCAN+rVV10, optB88-vdW and RPBE are single points on those structures. optB88-vdW is close kin to rev-vdW-DF2, so their agreement shows little, and RPBE has no dispersion, so it binds large fragments too weakly. A star marks what is adsorbed. Each fragment is alone in its cell on a clean face, where a film that grows is crowded and rough. Energies are electronic, with no zero-point energy unless they say so. The slab is Ru56, with its lowest 28 atoms held, in a cell of 0.93 nm² by 22.5 Å, with a dipole correction. Its k-mesh is 2×2 shifted for structures and 3×3 for energies, which are extrapolated from a Gaussian smearing of 0.2 eV. Each energy had a search for lower electronic states. rev-vdW-DF2's also tested for a magnet, and the other methods have spin only where it found one. Free molecules and solids were relaxed in rev-vdW-DF2 too, in cells and meshes of their own, and each method has one cutoff for them and the slab. Atoms count as bonded within 1.22 times the sum of their covalent radii plus 0.1 Å, and hollows of different stacking aren't told apart. Wavenumbers are with the slab held still, so by the reduced mass the stretch of a bond to one of its atoms is too low, by up to about half where that atom is much the lighter.", "search": "The learned potential PET-MAD relaxed 112 starts, which were made by docking it at random sites. It then tried 96 changes to the lowest. Another learned potential relaxed 144 more starts. DFT relaxed 5 of the proposed structures.", "known_errors": ["Against 9 binding energies of H, O and small molecules on Ru, Rh and Ir, derived from measurements, the mean absolute error was 0.33 eV (29% of the mean size) in rev-vdW-DF2, 0.49 (43%) in r²SCAN+rVV10, 0.33 (29%) in optB88-vdW and 0.29 (25%) in RPBE. In rev-vdW-DF2, all of them were too strong. RPBE's error is mostly that of NH₃ and two alkanes, which it binds too weakly or not at all. In rev-vdW-DF2, 7 differences between them of over 0.2 eV (0.61 on average) were 25% off, and 100% had the right sign. So rev-vdW-DF2 missed our pass mark (0.2 eV and 25%, with differences under 50% off and 85% right in sign). Trends between faces are barely tested. No measured case had a halogen, a precursor or a large ligand, or was on Mo or a compound.", "A random 75 early fragments were searched again, about three times as hard and from another seed. In rev-vdW-DF2 that found a state over 0.1 eV lower (3% of a mean formation energy) in 6 of them, by at most 0.8 eV. The larger ones among them had had about 50 to 65 starts on PET-MAD, where later ones have 112."], "first_starts_that_became_something_else_on_PET-MAD": {"cyclo[CCCHCHCH]*": 2, "CCHCHCC* + H*": 1}, "formation_energy_eV": {"reaction": "5 CH4(g) → CHCHCHCC* + 8.5 H2(g)", "rev-vdW-DF2": 4.07, "r²SCAN+rVV10": 4.54, "optB88-vdW": 4.24, "RPBE": 5.92, "range": "1.85 eV, 39% of their mean size (0.47 eV without RPBE)", "signs": "agree"}, "in_rev-vdW-DF2": {"bonded": "C to 4 Ru; C to 2 Ru (×2); C to 1 Ru (×2)", "bonds_to_the_slab_Å": {"C1–Ru(s)": [2.04, 2.07, 2.31, 2.35], "C2–Ru(s)": [2.03, 2.15], "C3–Ru(s)": [2.27], "C5–Ru(s)": [2.34], "C7–Ru(s)": [2.04, 2.16]}, "own_bonds_Å": {"C1–C2": 1.4, "C2–C3": 1.42, "C3–H4": 1.1, "C3–C5": 1.46, "C5–H6": 1.1, "C5–C7": 1.42, "C7–H8": 1.1}, "bader_charge_e": -1.09, "bader_charges_e": {"C1": -0.48, "C2": -0.29, "C3": -0.06, "H4": 0.05, "C5": -0.08, "H6": 0.04, "C7": -0.31, "H8": 0.03}, "work_function_eV": {"clean": 5.2, "with_it": 4.75}, "d_band_centre_of_the_bonded_atoms_when_clean_eV": -1.38, "largest_move_of_a_slab_atom_Å": 0.12, "wavenumbers_cm-1": "166 228 301 319 355 382 420 485 511 526 688 734 823 887 901 1039 1132 1225 1296 1379 1420 2945 3001 3019", "poses_and_their_eV_above_it_on_the_structures_mesh": [["C to 4 Ru; C to 2 Ru (×2); C to 1 Ru (×2)", 0.0], ["C to 4 Ru; C to 2 Ru (×2); C to 1 Ru (×2)", 0.03], ["C to 4 Ru; C to 2 Ru; C to 1 Ru (×2); C to 3 Ru", 0.12], ["C to 4 Ru; C to 2 Ru (×2); C to 1 Ru (×2)", 0.22]], "structure_Å": "C1 0.00 0.00 0.94; C2 0.02 -1.29 1.46; C3 1.07 -2.12 1.95; H4 1.84 -1.63 2.56; C5 1.02 -3.57 2.04; H6 1.75 -3.99 2.74; C7 0.01 -4.45 1.56; H8 -0.02 -5.42 2.10; Ru(s) 1.26 1.16 -0.22; Ru(s) 1.31 -1.57 -0.23; Ru(s) -1.39 1.21 0.06; Ru(s) -1.45 -1.58 0.09; Ru(s) 1.28 -4.29 -0.17; Ru(s) -1.42 -4.27 0.12"}, "run_times": ["a search for a fragment's poses with the learned potential PET-MAD (64 atoms): 309 s on 16 vCPUs (AMD EPYC).", "relaxations with a learned potential, and not DFT (64 atoms): 17 s on one shared H100.", "rev-vdW-DF2 relaxation of a slab, 6 runs (56 to 64 atoms): 27 to 130 s each on 16 vCPUs (AMD EPYC, Intel Xeon).", "rev-vdW-DF2 single point on a slab, with a search for lower electronic states, 3 runs (56 to 64 atoms): 19 to 247 s each on 16 vCPUs (AMD EPYC).", "r²SCAN+rVV10 single point on a slab, with a search for lower electronic states, 2 runs (56 to 64 atoms): 134 to 370 s each on 16 vCPUs (AMD EPYC, Intel Xeon).", "optB88-vdW single point on a slab, with a search for lower electronic states, 2 runs (56 to 64 atoms): 45 to 110 s each on 16 vCPUs (AMD EPYC, Intel Xeon).", "RPBE single point on a slab, with a search for lower electronic states, 2 runs (56 to 64 atoms): 31 to 65 s each on 16 vCPUs (AMD EPYC, Intel Xeon).", "rev-vdW-DF2 force constants of an adsorbate by finite differences in the DFT code, 2 runs (64 atoms): 449 to 678 s each on 16 vCPUs (AMD EPYC, Intel Xeon)."]}